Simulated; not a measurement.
{"material": "amorphous Al₅₃La₄₇ oxide", "nominal_atomic_percent": {"Al": 21.2, "La": 18.8, "O": 60.0}, "how_its_cells_were_made": "The learned potential PET-MAD-S 1.6 cooled 6 melts of about 100 atoms (starting temperature 3400 to 3900 K) at 75 to 85 K/ps, with its pressure corrected to DFT's, to 45% of their starting temperature, and then to 300 K in a few ps. VASP, in r²SCAN+rVV10 without spin, then relaxed each glass's atoms and volume at 0 K. Springs kept the hot anions from pairing. So fast a quench leaves more disorder than a real glass has, and the composition may really crystallise or unmix.", "cell": "Number 2 of 6. One cell's values scatter about the glass's.", "atoms_in_the_cell": {"Al": 21, "La": 19, "O": 60}, "structure": {"method": "A learned potential's quench, last relaxed in r²SCAN+rVV10 by our DFT code.", "cubic_cell_side_angstrom": 11.243, "positions_angstrom": {"Al": [[7.64, 6.68, 4.08], [2.83, 10.17, 6.07], [2.32, 1.33, 1.66], [3.56, 9.79, 9.12], [6.47, 8.94, 9.43], [6.11, 5.27, 6.19], [6.04, 2.41, 5.28], [5.86, 7.51, 1.8], [1.29, 10.46, 10.9], [8.32, 6.16, 1.45], [6.32, 0.99, 2.7], [0.42, 5.16, 6.89], [2.07, 5.19, 2.22], [8.59, 8.0, 10.66], [8.7, 1.1, 4.53], [4.99, 1.51, 11.01], [4.32, 10.19, 2.96], [4.54, 1.03, 7.84], [0.73, 8.4, 5.92], [9.16, 9.32, 4.81], [10.92, 1.56, 0.02]], "La": [[0.83, 11.17, 3.96], [6.44, 5.16, 10.0], [8.41, 7.17, 7.29], [2.67, 3.13, 5.44], [3.25, 6.55, 7.58], [8.45, 10.24, 1.44], [0.03, 7.76, 2.16], [9.1, 10.75, 8.88], [10.66, 4.59, 10.5], [6.12, 10.01, 5.77], [0.37, 7.94, 9.4], [3.24, 7.17, 11.19], [3.48, 7.37, 4.14], [1.07, 0.85, 8.01], [8.83, 3.33, 7.43], [10.63, 3.56, 3.33], [7.94, 2.49, 0.44], [2.85, 3.67, 9.88], [5.05, 4.32, 2.07]], "O": [[7.01, 9.36, 7.8], [7.68, 5.55, 5.39], [6.13, 0.86, 0.97], [3.4, 1.87, 0.43], [6.0, 10.66, 3.29], [2.31, 6.94, 2.15], [4.86, 9.02, 9.98], [8.35, 10.83, 5.33], [1.4, 8.84, 0.28], [2.69, 8.34, 6.14], [7.65, 9.68, 10.5], [9.91, 9.69, 3.27], [0.59, 2.44, 10.02], [0.33, 5.2, 2.03], [3.91, 10.54, 7.51], [10.01, 1.36, 7.8], [0.22, 4.18, 5.44], [7.49, 7.79, 1.22], [1.31, 5.87, 10.11], [3.04, 4.85, 3.68], [2.0, 4.5, 7.38], [0.1, 10.48, 9.55], [2.36, 0.74, 5.58], [8.08, 1.19, 2.84], [1.54, 2.26, 2.96], [0.75, 6.9, 6.93], [0.86, 0.51, 0.85], [7.49, 4.63, 1.38], [1.07, 8.5, 4.14], [5.26, 6.31, 0.71], [5.07, 6.68, 6.09], [9.44, 8.31, 9.01], [10.25, 2.88, 0.99], [3.94, 9.85, 4.66], [7.71, 8.27, 4.86], [2.6, 8.34, 8.95], [2.62, 11.01, 9.9], [1.02, 10.11, 6.49], [10.24, 5.11, 7.96], [3.19, 2.12, 7.92], [5.52, 2.27, 3.57], [5.17, 3.85, 5.74], [5.55, 3.22, 11.08], [6.07, 6.53, 3.26], [9.21, 6.32, 11.18], [7.8, 2.39, 5.35], [9.4, 0.65, 11.03], [10.13, 8.52, 6.01], [3.03, 4.62, 0.89], [4.19, 5.52, 9.44], [5.33, 0.95, 9.39], [9.88, 8.79, 0.45], [4.57, 8.64, 2.17], [2.99, 11.16, 2.44], [7.19, 7.33, 9.59], [6.95, 5.02, 7.73], [9.04, 6.41, 3.02], [5.56, 1.12, 6.38], [8.48, 3.56, 9.74], [10.4, 1.41, 4.38]]}}, "density": {"method": "The volume that VASP's r²SCAN+rVV10 gave after the learned potential's quench.", "known_error": "It was 4% from the measured density (root mean square) in 45 oxide glasses and dense films.", "g_per_cm3": 4.87}, "thermal_conductivity": {"method": "Calculated by the harmonic theory of Allen and Feldman, in r²SCAN+rVV10 without spin, by our plane-wave PAW DFT code. That relaxed the cell's atoms again at its volume, to 0.003 eV/Å, and found its force constants by perturbation theory, at 500 eV and Γ. They were interpolated to 4×4×4 wavevectors, with the long-ranged forces of the Born charges. A mode's diffusivity sums its couplings to the others by the heat flux, and we gave that sum's delta function a Gaussian's standard deviation of 1.1 meV, which is four spacings of the lower half of the modes. The modes have Bose–Einstein statistics, and the structure is frozen at every temperature. Anharmonicity, the long free paths of sound waves, any electrons' heat and a film's interfaces are left out.", "known_error": "It usually reads low, and it failed its check on films. For about 55 bulk oxide glasses at room temperature, it gave a median 0.8 of the measured value, and 0.65 to 1.1 for eight in ten. About a quarter of those were measured as diffusivities, which we multiplied by our own heat capacities. For 19 oxide and nitride films the median was 0.8 too, but that range was 0.5 to 1.6, and it predicted the changes between one laboratory's films no better than assuming none. In–Zn and In–Ga–Zn oxides read 0.45 to 0.75, and no oxide of Hf or Zr could be checked. Other temperatures are nearly unchecked, and the cold values can be much lower still, as Si₃N₄'s was at 100 K.", "at_300_k_w_per_m_k": 0.766, "along_x_y_and_z_at_300_k_w_per_m_k": [0.755, 0.783, 0.76], "by_temperature_w_per_m_k": {"100 K": 0.378, "150 K": 0.528, "200 K": 0.636, "250 K": 0.712, "300 K": 0.766, "400 K": 0.833, "500 K": 0.871, "600 K": 0.894}}, "dielectric_response": {"method": "Perturbation theory in r²SCAN+rVV10 by our DFT code, on a shifted 2×2×2 mesh, with the ions' part from the harmonic modes at Γ. One soft mode can dominate that part in a cell.", "known_error": "These weren't themselves checked against measurements. In 356 oxide cells both constants were a median 2% above those of a method in VASP, whose static constant erred by about 25% against measured oxides. That one was 1.6 to 1.8 times too high for five of nine films with much La or Zr, and only 0.4 to 0.6 of the four highest measured constants, those of Nb₂O₅, SrTa₂O₆, LaLuO₃ and a bismuth borate.", "electronic_dielectric_constant": 3.5, "static_dielectric_constant": 15.7, "mean_born_charges_e": {"Al": 2.66, "La": 3.96, "O": -2.18}}, "run_times": ["r²SCAN+rVV10 relaxation, perturbation theory with a field and Allen–Feldman sums in our DFT code (100 atoms): 584 s on 16 vCPUs (AMD EPYC)."]}